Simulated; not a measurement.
{"formula": "Y2ZrGe2", "space_group": "P4/mbm", "property": "orbital make-up of the electronic states", "method": {"name": "r²SCAN, with Löwdin's projections of the states", "program": "our DFT code", "known_error": "In our tests on 61 crystals, our DFT code and VASP agreed within 0.05 eV on a centre and 1 point on a share nine times in ten, but another choice of orbitals often changes a share by 10 to 60% of itself, and typically moves a centre by 0.1 eV, or by 0.3 for an early metal's d and 0.7 for a metal's p."}, "notes": ["Our DFT code projects the states on free atoms' orbitals, made orthogonal by Löwdin's method, and our own script averages over energy, so counts and shares are approximate.", "A shell's centre is the mean energy of the middle 80% of its filled states, over all its element's atoms, and its marks are the means around their 10% and 90% points. Its count includes its share of the bonds, so a formally empty shell has one too.", "Energies are from the Fermi level, and states are counted down to −17 eV. A shell may have gaps between its marks, so its centre is a mean and needn't be a level. Weight in a distant band can pull a mark far out, and the centre too.", "Densities of states are of both spins, and are converged to about 5%, except beside narrow peaks and in dips. Those at the Fermi level are averaged over about 0.1 eV, so beside a steep edge they take in its tail.", "The rest of the states lies in shells that aren't named, such as most elements' outer s, or in no orbital, as between the atoms. Most metals' empty p shells aren't projected on, so their neighbours' counts and shares take in part of that weight.", "The d shell of Y is wide enough to take in part of the neighbours' states, so its weight in the filled states and at the Fermi level can be too high.", "The remaining notes are on the crystal's structure and ground state.", "r²SCAN can give a metal moments that are too large, or that the real one lacks, and can choose the wrong order."], "values": {"filled_shells": {"Y 4d": {"electrons_per_atom": 2.1, "centre_eV": -1.93, "lower_mark_eV": -6.6, "upper_mark_eV": -0.4}, "Zr 4d": {"electrons_per_atom": 3.0, "centre_eV": -1.28, "lower_mark_eV": -4.1, "upper_mark_eV": -0.2}, "Ge 4s": {"electrons_per_atom": 1.3, "centre_eV": -8.6, "lower_mark_eV": -9.9, "upper_mark_eV": -6.3}, "Ge 4p": {"electrons_per_atom": 3.1, "centre_eV": -2.46, "lower_mark_eV": -4.6, "upper_mark_eV": -1.0}}, "states_at_the_fermi_level_per_eV_per_atom": 0.62, "mean_states_per_eV_per_atom_in_ranges_from_the_fermi_level": {"−1.5 to 0 eV": 0.7, "−0.3 to 0 eV": 0.66, "0 to 0.3 eV": 0.62, "0 to 1.5 eV": 0.53}, "shares_at_the_fermi_level_percent": {"Y 4d": 44, "Zr 4d": 34, "Ge 4p": 13, "Ge 4s": 1, "the rest": 9}, "states_at_the_fermi_level_per_eV_per_atom_of_its_element": {"Y 4d": 0.67, "Zr 4d": 1.05, "Ge 4s": 0.012, "Ge 4p": 0.2}}, "structure": {"cell": {"a": 7.378, "c": 4.22}, "sites": [["Y", "4g", 0.1763, 0.6763, 0], ["Zr", "2b", 0, 0, 0.5], ["Ge", "4h", 0.375, 0.875, 0.5]], "relaxed_in": "r²SCAN", "starting_structure": "a calculated one from the Alexandria database"}, "ground_state": {"method": "r²SCAN", "program": "our DFT code", "energy_above_hull_meV_per_atom": 99, "magnetic_order": "antiferromagnetic"}, "notes_on_the_results": {"notes": ["Within 1.5 eV of the Fermi level the density of states, per eV and atom and averaged over about 0.1 eV, is highest (1.30) at −0.70 eV. It stays above half of that from −0.93 to −0.48 eV. Within 1.5 eV of the Fermi level it is lowest (0.28) at +1.40 eV."]}, "run_times": {"this_property": ["Our DFT code, r²SCAN single point with density of states (20 atoms, 5×5×5 k-mesh, 648-point k-mesh for the density of states, spin-polarised): 77 s on 16 vCPUs (Intel Xeon)."]}}